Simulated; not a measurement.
{"material": "amorphous SiO₂/largely crystalline HfO₂ with an oxide layer of 50% B and 50% Sc, at 10.9×10¹⁴ cations/cm²", "family": "thinner and thicker dipole layers between amorphous silica and largely crystalline hafnia", "design": {"dopant": "Sc", "codopant": "B", "share": 50, "cations": 12}, "added_cations_1e14_per_cm2": {"B": 5.44, "Sc": 5.44}, "method": "Learned potentials made this structure. NEP89 quenched the two films, and PET-MAD relaxed them, and then, with every mass set to 25 u, melted the middle of the stack at 5000 K, held it at 3200 K for 4.5 ps, cooled it to 1400 K in 9 ps and then to 100 K, and relaxed it. r²SCAN at 500 eV (PAW, Γ point, dipole correction) then relaxed it for up to 12 steps, towards 0.12 eV/Å. Atoms tagged 0 stayed where the potentials put them, and those tagged 2 moved as one body. The undoped stacks' and crystalline oxides' values were calculated beforehand in the DFT code, with the same PAW files. A threshold shift is the vacuum step of a blank, which is the same stack with a layer of HfO₂, less this stack's. The blank's layer has as many cations as this one. What HSE06 adds to the blank is taken from a blank with eight. No cell was tested for whether bonds still join the silica to the hafnia.", "check_against_measurements": "At this dose the method failed its check. With La, Al and Y, mean shifts from the blank were 0.37 V off, where predicting no shift gives 0.29, though the three came out in the measured order. From the stack with no layer, which wasn't the check's zero, they were 0.20 V off. The measured values were interpolated or scaled from other doses, and the other elements and quantities are unchecked at this one. No measured shift was compared for B. Measured with Sc alone, in other stacks: −0.05 V for a whole film of its oxide, with fixed charge taken out (Adachi et al., ECS Transactions 11(4), 157, 2007).", "limits": "There is no silicon channel, gate metal or fixed charge, and the layer was put at the interface by hand. The potentials have no explicit long-range electrostatics. PET-MAD's energies favour large dipoles more than r²SCAN's do, so it probably exaggerates differences between layers. The slab's free faces can set its gap. The melt's height is fixed by an assumed volume for each oxide, which the added thickness mostly repeats.", "note": "This is one small glass. Its step scatters from glass to glass by 0.6 to 1.2 V, depending on the layer, so only the mean of many is a prediction. A state's shares are as the DFT code divides it among the atoms, and another division would give other shares.", "zero_of_the_shifts": "The blank only adds HfO₂ to HfO₂, which should shift nothing, yet its vacuum step lies 0.41 ± 0.05 V from that of the stack with no layer, for an unknown cause. So the zero of these shifts is unsure by about that much, and those from the blank were mostly more negative than the measured ones. This layer's mean shift is negative from the blank and positive from the stack with no layer, so the calculation doesn't show which way it moves a threshold.", "threshold_shift_of_all_cells_V": {"mean": -0.246, "standard_error": 0.081, "cells": 127, "mean_from_the_stack_with_no_layer": 0.161}, "r2SCAN": {"vacuum_step_hafnia_less_silica_eV": -1.667, "slab_gap_eV": 4.349, "highest_filled_state_shares": {"O": 0.92, "Si": 0.0, "Hf": 0.05, "B": 0.0, "Sc": 0.03}, "lowest_empty_state_shares": {"O": 0.39, "Si": 0.0, "Hf": 0.6, "B": 0.0, "Sc": 0.0}, "threshold_shift_V": -0.309, "largest_force_left_eV_per_angstrom": 0.107, "dopants": {"B": {"effective_coordination_number": 2.96, "oxygen_bond_angstrom": 1.369, "share_of_its_oxygens_on_Si": 0.19, "share_of_its_oxygens_on_Hf": 0.44}, "Sc": {"effective_coordination_number": 5.15, "oxygen_bond_angstrom": 2.099, "share_of_its_oxygens_on_Si": 0.14, "share_of_its_oxygens_on_Hf": 0.68}}, "Si_O_Si_bridges": 45, "oxygens_on_one_Si": 6, "O_O_bonds": 0}, "structure_from_the_learned_potentials": {"cell_angstrom": [10.5, 10.5, 30.0], "elements": "O O Si O Si O O O O O Si Si O O O O O O O Si O O Si O O O O O Si O O O O Si O Si O Si O O Si O O O Si O O O Si O Si Si Si Si Si O O O O O O O O O Si Si Si Si O Si O Si Hf O O O Hf Hf O O O O O O Hf Hf O O O O O O O O O O O O O O O Hf Hf O O Hf Hf O O Hf Hf O O O Hf O O Hf Hf Hf O Hf O O O O O Hf O O Hf Hf O Hf O O O O Hf Hf O O Hf Hf O O O B O O B O O O O B O O Sc Sc O Sc Sc B O B Sc O O O O B O Sc", "tags": "000100110111100000111011001101010000010101100100101111111100111110000000112212212121222121111221222222112111122221221122112121122211211112121112111111111111111111111111111111", "positions_angstrom": [[3.497, 2.172, 6.386], [4.709, 10.22, 8.713], [0.591, 2.062, 8.748], [7.552, 2.649, 9.382], [2.102, 1.363, 6.396], [1.678, 7.81, 5.289], [0.746, 2.016, 10.359], [3.933, 4.167, 13.647], [9.574, 1.588, 8.405], [8.585, 0.753, 10.773], [6.992, 4.073, 9.886], [9.211, 5.626, 11.744], [5.632, 3.717, 10.693], [1.025, 2.388, 5.731], [9.637, 4.157, 6.479], [4.038, 8.484, 5.941], [7.383, 0.137, 8.356], [5.687, 0.768, 6.546], [4.851, 8.355, 10.609], [3.613, 5.744, 13.971], [10.093, 6.211, 10.5], [10.448, 8.305, 9.022], [4.73, 2.446, 10.234], [7.978, 4.847, 10.948], [1.365, 6.654, 7.669], [8.922, 6.267, 8.1], [7.958, 7.682, 10.059], [2.487, 8.331, 9.821], [2.509, 8.99, 6.047], [7.27, 9.406, 11.894], [2.26, 10.498, 5.521], [3.19, 2.838, 10.505], [4.19, 7.248, 8.317], [8.236, 1.189, 9.224], [9.948, 6.637, 5.754], [6.011, 10.142, 7.688], [7.526, 5.428, 6.06], [4.023, 8.654, 9.288], [5.747, 3.474, 6.461], [7.238, 4.514, 16.452], [4.978, 2.168, 7.001], [8.616, 7.06, 12.496], [10.016, 4.918, 12.892], [4.911, 2.234, 8.644], [9.001, 5.64, 6.608], [6.146, 7.223, 12.325], [5.216, 6.1, 6.421], [1.629, 1.094, 7.945], [2.041, 2.024, 11.309], [0.963, 3.523, 8.108], [4.707, 7.977, 12.175], [9.352, 7.136, 9.382], [4.111, 0.471, 12.31], [3.072, 2.79, 13.843], [7.461, 7.854, 11.603], [3.701, 6.845, 12.748], [4.518, 2.664, 17.526], [1.848, 2.752, 12.745], [6.573, 4.87, 8.514], [2.074, 9.091, 7.599], [0.28, 7.736, 14.802], [5.092, 1.126, 11.158], [9.486, 9.906, 13.078], [4.065, 1.516, 13.564], [8.294, 0.123, 12.253], [6.244, 4.941, 6.907], [4.938, 7.596, 6.949], [1.471, 7.997, 8.595], [6.199, 8.6, 7.221], [1.042, 6.544, 6.07], [1.518, 5.007, 5.786], [0.704, 3.779, 6.506], [9.877, 8.987, 20.52], [2.472, 2.286, 19.549], [6.326, 6.551, 22.896], [9.826, 4.028, 22.706], [6.308, 3.719, 20.6], [8.076, 5.436, 23.188], [8.072, 9.315, 24.642], [8.12, 10.474, 21.072], [6.326, 4.026, 22.704], [1.047, 1.733, 17.046], [2.826, 6.55, 22.898], [9.876, 10.325, 18.991], [4.575, 5.436, 23.188], [1.074, 0.188, 23.174], [8.079, 6.876, 24.708], [2.701, 10.249, 18.733], [9.825, 1.307, 22.888], [8.805, 8.69, 16.603], [6.222, 5.097, 19.12], [6.387, 2.115, 19.107], [4.574, 5.205, 21.104], [4.573, 9.316, 24.646], [4.576, 6.875, 24.711], [1.146, 10.416, 20.982], [6.323, 9.279, 22.693], [4.574, 4.062, 24.657], [9.826, 6.553, 22.886], [4.573, 1.62, 24.703], [9.826, 9.282, 22.691], [6.326, 8.025, 24.279], [4.656, 6.435, 19.447], [7.18, 10.126, 18.782], [2.826, 9.276, 22.692], [9.659, 3.995, 20.641], [1.027, 1.032, 18.901], [0.587, 5.32, 17.228], [8.009, 5.238, 21.118], [1.074, 5.436, 23.187], [9.826, 8.024, 24.273], [1.076, 4.062, 24.659], [1.075, 1.619, 24.705], [4.635, 10.434, 20.747], [2.826, 8.025, 24.279], [2.825, 1.303, 22.887], [0.166, 3.377, 15.559], [4.361, 1.439, 19.033], [9.826, 2.769, 24.286], [6.325, 2.768, 24.285], [3.238, 7.674, 18.415], [9.41, 4.126, 17.067], [8.074, 4.062, 24.661], [9.516, 7.634, 18.692], [2.824, 4.026, 22.703], [6.258, 7.68, 18.963], [10.241, 2.337, 19.701], [4.574, 0.187, 23.172], [1.071, 6.875, 24.708], [6.325, 1.303, 22.89], [8.301, 1.278, 19.394], [2.887, 3.964, 20.588], [8.075, 1.62, 24.707], [2.82, 9.096, 20.542], [4.488, 7.905, 20.802], [8.053, 2.7, 20.87], [1.018, 4.86, 20.965], [1.074, 9.314, 24.645], [3.559, 9.113, 17.108], [8.075, 0.19, 23.173], [1.16, 7.898, 20.288], [8.113, 7.956, 20.813], [6.424, 9.141, 20.462], [2.825, 2.769, 24.282], [2.618, 0.518, 11.618], [6.78, 1.178, 15.716], [4.566, 2.727, 20.708], [7.644, 5.623, 15.774], [5.272, 8.219, 16.239], [7.312, 9.665, 14.772], [7.192, 0.536, 14.578], [2.167, 5.759, 14.594], [9.177, 4.92, 18.911], [2.257, 8.917, 15.621], [2.406, 2.58, 15.294], [9.73, 8.208, 17.456], [8.489, 2.406, 17.634], [4.944, 10.459, 17.512], [0.325, 5.377, 14.656], [1.303, 6.475, 18.585], [7.506, 1.095, 13.349], [6.777, 9.673, 16.841], [7.877, 6.464, 19.459], [1.07, 8.277, 15.761], [4.69, 6.21, 15.099], [1.211, 2.553, 15.962], [8.955, 8.496, 14.361], [4.453, 9.462, 12.838], [8.994, 5.659, 15.6], [0.614, 8.181, 17.122], [2.948, 5.283, 19.094], [5.598, 7.062, 15.584], [6.95, 6.762, 15.452], [6.389, 2.708, 17.043]]}, "structure_after_r2SCAN": {"cell_angstrom": [10.5, 10.5, 30.0], "elements": "O O Si O Si O O O O O Si Si O O O O O O O Si O O Si O O O O O Si O O O O Si O Si O Si O O Si O O O Si O O O Si O Si Si Si Si Si O O O O O O O O O Si Si Si Si O Si O Si Hf O O O Hf Hf O O O O O O Hf Hf O O O O O O O O O O O O O O O Hf Hf O O Hf Hf O O Hf Hf O O O Hf O O Hf Hf Hf O Hf O O O O O Hf O O Hf Hf O Hf O O O O Hf Hf O O Hf Hf O O O B O O B O O O O B O O Sc Sc O Sc Sc B O B Sc O O O O B O Sc", "tags": "000100110111100000111011001101010000010101100100101111111100111110000000112212212121222121111221222222112111122221221122112121122211211112121112111111111111111111111111111111", "positions_angstrom": [[3.497, 2.172, 6.386], [4.709, 10.22, 8.713], [0.591, 2.062, 8.748], [7.546, 2.642, 9.396], [2.102, 1.363, 6.396], [1.678, 7.81, 5.289], [0.744, 1.983, 10.346], [3.909, 4.183, 13.42], [9.574, 1.588, 8.405], [8.632, 0.727, 10.732], [6.999, 4.075, 9.887], [9.25, 5.621, 11.714], [5.632, 3.73, 10.689], [1.025, 2.388, 5.731], [9.637, 4.157, 6.479], [4.038, 8.484, 5.941], [7.383, 0.137, 8.356], [5.687, 0.768, 6.546], [4.896, 8.38, 10.556], [3.677, 5.752, 13.806], [10.112, 6.208, 10.463], [10.448, 8.305, 9.022], [4.741, 2.455, 10.227], [8.002, 4.835, 10.942], [1.365, 6.654, 7.669], [8.922, 6.267, 8.1], [7.951, 7.662, 10.014], [2.494, 8.336, 9.814], [2.509, 8.99, 6.047], [7.281, 9.39, 11.822], [2.26, 10.498, 5.521], [3.193, 2.817, 10.488], [4.19, 7.248, 8.317], [8.236, 1.189, 9.224], [9.948, 6.637, 5.754], [6.011, 10.142, 7.688], [7.526, 5.428, 6.06], [4.021, 8.664, 9.266], [5.747, 3.474, 6.461], [7.267, 4.63, 16.075], [4.978, 2.168, 7.001], [8.613, 7.042, 12.444], [10.122, 4.966, 12.837], [4.911, 2.234, 8.644], [9.001, 5.64, 6.608], [6.151, 7.221, 12.284], [5.216, 6.1, 6.421], [1.629, 1.094, 7.945], [2.05, 1.976, 11.268], [0.963, 3.523, 8.108], [4.725, 7.992, 12.107], [9.359, 7.136, 9.366], [4.134, 0.465, 12.268], [3.081, 2.814, 13.73], [7.461, 7.836, 11.55], [3.685, 6.858, 12.592], [4.546, 2.777, 17.15], [1.823, 2.692, 12.694], [6.573, 4.87, 8.514], [2.074, 9.091, 7.599], [0.334, 7.817, 14.582], [5.121, 1.132, 11.135], [9.49, 9.872, 13.018], [4.066, 1.52, 13.515], [8.317, 0.095, 12.187], [6.244, 4.941, 6.907], [4.938, 7.596, 6.949], [1.471, 7.997, 8.595], [6.199, 8.6, 7.221], [1.042, 6.544, 6.07], [1.518, 5.007, 5.786], [0.704, 3.779, 6.506], [9.902, 9.194, 20.206], [2.485, 2.535, 19.179], [6.354, 6.798, 22.53], [9.854, 4.276, 22.34], [6.327, 3.96, 20.231], [8.103, 5.683, 22.822], [8.099, 9.562, 24.276], [8.139, 10.706, 20.734], [6.353, 4.274, 22.338], [0.986, 1.765, 16.76], [2.853, 6.798, 22.532], [9.879, 10.514, 18.684], [4.603, 5.684, 22.822], [1.102, 0.436, 22.808], [8.106, 7.123, 24.342], [2.713, 10.473, 18.441], [9.852, 1.555, 22.522], [8.866, 8.805, 16.39], [6.256, 5.352, 18.748], [6.4, 2.338, 18.783], [4.603, 5.46, 20.725], [4.6, 9.563, 24.28], [4.603, 7.123, 24.345], [1.172, 10.65, 20.637], [6.35, 9.526, 22.327], [4.601, 4.309, 24.291], [9.853, 6.801, 22.52], [4.601, 1.868, 24.337], [9.853, 9.529, 22.325], [6.354, 8.273, 23.913], [4.688, 6.674, 19.063], [7.187, 10.372, 18.477], [2.853, 9.524, 22.326], [9.677, 4.231, 20.284], [1.038, 1.22, 18.646], [0.565, 5.595, 16.869], [8.036, 5.487, 20.75], [1.102, 5.684, 22.821], [9.853, 8.271, 23.907], [1.104, 4.31, 24.293], [1.102, 1.867, 24.339], [4.661, 10.672, 20.436], [2.853, 8.272, 23.913], [2.852, 1.55, 22.521], [0.202, 3.527, 15.369], [4.369, 1.639, 18.702], [9.853, 3.017, 23.92], [6.352, 3.016, 23.918], [3.191, 7.93, 18.184], [9.382, 4.309, 16.737], [8.101, 4.309, 24.295], [9.655, 7.799, 18.438], [2.851, 4.274, 22.337], [6.299, 7.956, 18.514], [10.252, 2.566, 19.369], [4.601, 0.434, 22.806], [1.098, 7.122, 24.342], [6.352, 1.551, 22.524], [8.316, 1.504, 19.065], [2.916, 4.204, 20.211], [8.102, 1.867, 24.341], [2.858, 9.29, 20.196], [4.572, 8.136, 20.434], [8.071, 2.949, 20.521], [1.042, 5.12, 20.556], [1.101, 9.562, 24.279], [3.481, 9.315, 16.806], [8.102, 0.437, 22.807], [1.195, 8.113, 20.034], [8.111, 8.184, 20.446], [6.439, 9.382, 20.119], [2.852, 3.016, 23.916], [2.651, 0.481, 11.562], [6.783, 1.186, 15.564], [4.581, 2.978, 20.342], [7.657, 5.803, 15.51], [5.082, 8.244, 15.966], [7.242, 9.652, 14.621], [7.179, 0.525, 14.442], [2.329, 5.878, 14.602], [9.174, 5.13, 18.552], [2.252, 9.178, 15.242], [2.446, 2.728, 15.193], [9.841, 8.4, 17.21], [8.502, 2.595, 17.305], [4.935, 10.535, 17.26], [0.461, 5.607, 14.564], [1.313, 6.668, 18.304], [7.524, 1.098, 13.234], [6.717, 9.618, 16.681], [7.905, 6.699, 19.088], [1.115, 8.487, 15.455], [4.904, 6.13, 14.803], [1.205, 2.661, 15.759], [8.91, 8.458, 14.266], [4.497, 9.466, 12.796], [8.989, 5.879, 15.284], [0.714, 8.442, 16.848], [3.009, 5.497, 18.697], [5.58, 7.132, 15.366], [6.966, 6.985, 15.377], [6.425, 2.821, 16.696]]}, "run_times": ["melt and quench of 2 cells with the learned potential PET-MAD, 64 runs (174 atoms): 3,039 to 5,379 s each on 4 vCPUs (AMD EPYC).", "r²SCAN relaxation, 127 runs (174 atoms): 98 to 826 s each on 16 vCPUs (AMD EPYC, Intel Xeon).", "HSE06 single point, 4 runs (174 atoms): 584 to 919 s each on 16 vCPUs (AMD EPYC, Intel Xeon)."]}